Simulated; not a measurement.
{"formula": "Ba2Sr3Ca6", "space_group": "Immm", "property": "electric field gradients and quadrupole couplings", "method": {"name": "r²SCAN", "program": "dft", "known_error": "In our tests on 74 crystals, none a known magnet or with a U, 83 quadrupole couplings lay typically 10% from the measured ones, but small ones can be far off, and in four salts with nearly degenerate d orbitals Fe's Mössbauer splittings were mostly 1.6 to 3 times too large."}, "notes": ["The gradients are for atoms at rest. Vzz is the tensor's principal value of largest size. A coupling is the size of eQVzz/h, for the isotope's tabulated quadrupole moment Q (Stone, IAEA, INDC(NDS)-0833, 2021). A site's number counts its element's sites in the structure's order."], "caution": "Some of these results are doubtful; see the notes after them.", "structure": {"cell": {"a": 4.177, "b": 13.848, "c": 19.619}, "sites": [["Ba", "4i", 0, 0, 0.1951], ["Sr", "2b", 0, 0.5, 0.5], ["Sr", "4j", 0.5, 0, 0.3941], ["Ca", "4g", 0, 0.2481, 0], ["Ca", "8l", 0, 0.2406, 0.3336]], "relaxed_in": "r²SCAN", "starting_structure": "a calculated one from the Alexandria database"}, "values": {"sites": {"Ba": {"Vzz_1e21_V_per_m2": 6.69, "asymmetry": 0.0, "Vzz_axis": "along a", "isotope": "137Ba", "quadrupole_coupling_size_MHz": 38.2, "highest_NQR_line_MHz": 19.1}, "Sr1": {"Vzz_1e21_V_per_m2": -1.69, "asymmetry": 0.88, "isotope": "87Sr", "quadrupole_coupling_size_MHz": 12.5, "highest_NQR_line_MHz": 1.95}, "Sr2": {"Vzz_1e21_V_per_m2": -1.77, "asymmetry": 0.29, "isotope": "87Sr", "quadrupole_coupling_size_MHz": 13.1, "highest_NQR_line_MHz": 2.16}, "Ca1": {"Vzz_1e21_V_per_m2": 0.06, "asymmetry": 0.32, "isotope": "43Ca", "quadrupole_coupling_size_MHz": 0.063, "highest_NQR_line_MHz": 0.013}, "Ca2": {"Vzz_1e21_V_per_m2": 0.32, "asymmetry": 0.35, "isotope": "43Ca", "quadrupole_coupling_size_MHz": 0.318, "highest_NQR_line_MHz": 0.067}}}, "ground_state": {"method": "r²SCAN", "program": "dft", "energy_above_hull_meV_per_atom": 63, "magnetic_order": "antiferromagnetic"}, "notes_on_the_results": {"notes": ["The run for the nuclei lost most of the crystal's weak moments, so its values aren't those of the magnetic state.", "At Sr1, Sr2, Ca1 and Ca2, a coarser mesh of k-points may change the gradient by up to a quarter, or by 0.04 × 10²¹ V/m² where it is small.", "Where the asymmetry is near 1, Vzz's sign and axis say little.", "The remaining notes are on the crystal's structure and ground state.", "DFT often gives a metal weak moments that the real one lacks, so this one's may not be real."]}, "run_times": {"this_property": ["r²SCAN single point with electric field gradients, 2 runs (11 atoms, spin-polarised): 7.0 min (160 k-points) and 7.8 min (375 k-points) on 16 vCPUs (AMD EPYC)."]}}